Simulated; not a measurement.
{"formula": "NiZnSb", "space_group": "F-43m", "property": "optical response and colour of a metal", "method": {"name": "r²SCAN", "program": "dft", "known_error": "In our tests on 21 metals, its reflectance near 633 nm missed the measured one by 4 percentage points in the median, but by 19 to 28 in copper, TiN and AuAl₂, and in an earlier test by 38 in VN."}, "notes": ["The spectrum is that of independent particles, without local fields or spin–orbit coupling. The free electrons' damping isn't calculated, but taken as 0.1 eV. The transitions between bands are smeared by 0.1 eV, and their lifetimes, which would smooth peaks and dips, are left out.", "A reflectance is a flat surface's at normal incidence, and the colour is that of its mirror reflection in daylight. They and ε are means over polarisations. The film is free-standing and has that mean ε, and the sunlight is AM1.5G. The sphere is far smaller than the wavelength, and a value for a range is a mean over photon energy. The dip is the lowest clear local minimum from 390 to 750 nm, and its place is only rough.", "The lowest plasmon is taken as the first energy at which ε₁ rises through zero with an ε₂ under 2, or under 5 if that zero is sharp. The strongest peak of energy loss can lie far higher. Over 8 eV ε₁ often grazes zero, so the plasmon can be many eV wide, and another zero could have counted. Its energy hasn't been tested against measurement."], "values": {"unscreened_plasma_energy_of_free_electrons_eV": 6.77, "lowest_plasmon_eV": 15.92, "interband_onset_eV": null, "reflectance_percent": {"450 nm": 61, "550 nm": 43, "633 nm": 37, "650 nm": 36}, "permittivity_at_633_nm": {"ε1": 6.1, "ε2": 11}, "dip_in_reflectance": {"wavelength_nm": 700, "reflectance_percent": 33}, "interband_ε2": {"0.5 eV": 25, "0.75 eV": 6.6, "1 eV": 3.2, "1.25 eV": 2.4, "1.5 eV": 5.2, "2 eV": 10, "3 eV": 15, "5 eV": 10}, "colour_CIELAB": {"L*": 71, "a*": 3, "b*": -17, "C*": 17}, "sunlight_absorbed_by_an_opaque_piece_percent": 39, "daylight_through_a_10_nm_film_percent": 30, "absorption_of_a_small_sphere_in_water_um2_per_um3": {"400 to 700 nm": 12, "700 to 1350 nm": 11}, "mean_interband_ε2_from_800_to_2500_nm": 6.2}, "structure": {"cell": {"a": 5.882}, "sites": [["Ni", "4a", 0, 0, 0], ["Zn", "4c", 0.25, 0.25, 0.25], ["Sb", "4d", 0.75, 0.75, 0.75]], "relaxed_in": "r²SCAN", "starting_structure": "a calculated one from the Materials Project"}, "ground_state": {"method": "r²SCAN", "program": "dft", "energy_above_hull_meV_per_atom": 0, "magnetic_order": "none"}, "notes_on_the_results": {"notes": ["The mean ε₁ first rises through zero at 1.66 eV, but with an ε₂ of 7.2 that is too damped to count as a plasmon. The lowest zero that is sharp, or has little loss, is the plasmon at 15.92 eV.", "Up to 8 eV, the mean ε₂ of the transitions between bands has local peaks of 30 at 2.7 eV and 11 at 4.3 eV. It is already over 1 at 0.3 eV, the lowest energy that is looked at, so no onset is given. A clear window, in which it stays under 1 just above the plasmon, is looked for only where the plasmon lies under 5 eV.", "Between 0.5 and 5 eV, a small sphere of it in water absorbs with its most prominent peak at 1.53 eV, where its cross-section for each volume is 25 μm² per μm³ and ε is −3.5 + 6.7i. By 5 eV that cross-section has risen further, to 52. The sphere's plasmon needs ε₁ near −3.5 and a small ε₂."]}, "run_times": {"this_property": ["r²SCAN single point with independent-particle optics (3 atoms, 11×11×11 k-mesh, 21 empty bands): 51 s on 4 vCPUs (AMD EPYC)."]}}